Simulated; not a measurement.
{"formula": "Fe3Ga", "space_group": "Fm-3m", "property": "relaxed structure and ground state", "method": {"name": "rev-vdW-DF2", "program": "VASP 6.6.1", "in_general": "The crystal is relaxed with density functional theory in VASP, a plane-wave PAW code, using rev-vdW-DF2, a nonlocal van der Waals functional, with spin. DFT starts from a learned potential's guess (PET-MAD or PET-OMat) where that lies near the starting structure, and from the starting structure too where the guess goes far. A few collinear magnetic orders are tried wherever a moment survives, and the relaxation keeps the starting symmetry unless such an order lowers it. All this is at 0 K, for perfectly ordered crystals, without zero-point energy, spin–orbit coupling or a Hubbard U. VASP gives the energies, forces and stresses, and our own optimiser moves the atoms and the cell, with the stress corrected for the finite cutoff.", "caveats": ["This functional's exchange is a GGA's, which makes a magnetic insulator's gap far too narrow, or closes it. In our test rev-vdW-DF2 gave NiCl₂ 1.0 eV, where HSE06 gave 4.2.", "Fe–Ga crystals of this composition are usually body-centred cubic, and only partly ordered. This is their fully ordered form, in Fm-3m, with the same cubic axes."]}, "notes": ["This functional's exchange is a GGA's, which makes a magnetic insulator's gap far too narrow, or closes it. In our test rev-vdW-DF2 gave NiCl₂ 1.0 eV, where HSE06 gave 4.2."], "structure": {"cell": {"a": 5.713}, "sites": [["Fe", "4a", 0, 0, 0], ["Fe", "8c", 0.25, 0.25, 0.25], ["Ga", "4b", 0.5, 0.5, 0.5]], "relaxed_in": "rev-vdW-DF2", "starting_structure": "a calculated one from the Materials Project", "before_relaxation": {"space_group": "Fm-3m", "cell": {"a": 5.783}, "sites": [["Fe", "4a", 0, 0, 0], ["Fe", "8c", 0.25, 0.25, 0.25], ["Ga", "4b", 0.5, 0.5, 0.5]]}}, "values": {"volume_Å3_per_atom": 11.65, "density_g_per_cm3": 8.45, "formation_energy_eV_per_atom": -0.084, "band_gap_eV": 0.0, "magnetic_order": "ferromagnetic", "net_spin_moment_μB_per_formula_unit": 5.99, "largest_atomic_spin_moment_μB": 2.42}, "notes_on_the_results": {"notes": ["Relaxed Fe₃Ga: space group Fm-3m, 4 atoms in the primitive cell, 11.65 Å³ per atom, 8.45 g/cm³", "Neighbours: Fe1 has 8 Fe at 2.47 Å and 6 Ga at 2.86 Å. Fe2 has 4 Ga at 2.47 Å and 10 Fe (4 at 2.47 and 6 at 2.86 Å). Ga has 14 Fe (8 at 2.47 and 6 at 2.86 Å).", "Formation energy: −0.084 eV per atom, from ferromagnetic bcc Fe (space group Im-3m) and α-Ga (space group Cmce).", "Magnetism: ferromagnetic, with a net moment of 5.99 μB per formula unit (μ₀M = 1.497 T). The moments within atomic spheres, whose radii are about 0.4 of each atom's shortest bond and so grow with it, are Fe1 2.42, Fe2 1.88, Ga −0.06 μB.", "This is the lowest state found from 14 collinear starts. On the structure relaxed from parallel spins, rougher runs with fewer k-points give the states these energies in meV per Fe, by the share of pairs that are opposed: parallel, 0; 1/4 of Fe1–Fe2 at 2.48 Å and half of Fe2–Fe2 at 2.86 Å, +62; 1/4 of Fe1–Fe2 at 2.48 Å and 1/3 of Fe2–Fe2 at 2.86 Å, +72. With each relaxed and with the full k-points, the best other state of this shape lies 56 meV per Fe higher. One opposed order ends in a cell of another shape, which differs from this one by a strain of up to 8%, and lies 49 meV per Fe above this state. That isn't a coupling of the spins, and isn't counted as one. An order that turns over less often, as with two layers up and two down, or unevenly, as with one spin in four, lies closer to parallel spins, at +49 meV per Fe with the full k-points, but isn't counted as the best other state. The list leaves out further states, from +94 up.", "Band gap (rev-vdW-DF2): none, so it is a metal. The density of states at the Fermi level, averaged over about 0.1 eV, is 0.70 per eV per atom. Its spin polarisation is 42%, in favour of the minority spin."]}, "run_times": {"this_calculation": ["VASP, rev-vdW-DF2 single point, 16 runs: from 21 s (4 atoms, 432 k-points, spin-polarised, light settings) to 12 min (4 atoms, 8×8×8 k-mesh, spin-polarised, light settings) on 16 vCPUs, summing to 47 min.", "VASP, rev-vdW-DF2 single point, 2 runs (16 atoms, spin-polarised): 4.7 min (128 k-points, light settings) and 12 min (240 k-points) on 32 vCPUs.", "The learned potential PET-OMat, finite-difference Hessian to precondition DFT's relaxation, 6 runs: from 7 s (4 atoms) to 15 s (16 atoms) on 4 vCPUs (AMD EPYC), summing to 70 s.", "VASP, rev-vdW-DF2 relaxation, 3 runs (spin-polarised): from 78 s (4 atoms, 432 k-points, 3 steps) to 7.5 min (8 atoms, 242 k-points, 4 steps) on 16 vCPUs (AMD EPYC), summing to 12 min.", "VASP, rev-vdW-DF2 relaxation, 3 runs (16 atoms, spin-polarised): from 13 min (108 k-points, 3 steps) to 22 min (240 k-points, 3 steps) on 32 vCPUs, summing to 52 min.", "VASP, rev-vdW-DF2 single point with band energies (4 atoms, 13×13×13 k-mesh, bands at 96 k-points, spin-polarised): 86 s on 16 vCPUs (Intel Xeon).", "Together these used 53 vCPU-hours."]}}